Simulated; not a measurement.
{"material": "amorphous MgSiO₃ on GaN", "family": "amorphous insulators on GaN and silicon carbide", "design": {"channel": "GaN", "host": "Si", "guest": "Mg", "share": 0.5, "nitrogen": 0}, "what": "one periodic stack of amorphous MgSiO₃ and GaN(0001), with two interfaces", "formula": "Ga120Mg26H18N120O87Si26", "method": "Quenched from the melt with the learned potential PET-MAD, and partly relaxed in r²SCAN with the channel's inner planes held. The barriers use this stack's line-up, HSE06 edges for the channel, and dielectric-dependent PBE0 edges for the vibrating glass. The channel is two mirrored halves, whose backs are capped with hydrogen and face each other across a gap.", "check_against_measurements": {"summary": "Barriers for holes were compared with 18 photoemission values from three groups, mostly of simple oxides on GaN. A change of insulator within one group's values was 0.63 eV off, against 1.03 eV for predicting no change, but among the metal oxides alone it was hardly better than predicting no change. Barriers for electrons failed the same check (1.6 eV off, no better than no change), and oxynitrides, the interface's own dipole and the other properties are unchecked.", "properties": {"barrier for holes": {"bar": "missed, with an error in a change of 0.63 eV, where 0.5 was allowed and predicting no change gives 1.03", "least_change_taken_as_resolved": "0.65 eV"}}, "failed": {"barrier for electrons": "an error in a change of 1.63 eV, against a bar of 0.50 and 1.60 for predicting no change"}}, "known_limit": "Against 12 measured cases on GaN and SiC, ten of this method's conduction edges were within about 0.8 eV, as often high as low. MgO's was about 3 eV too low, and that of an oxide of Al and Ti 1.5 eV too high. So a change in the barrier for electrons between insulators was no better than predicting none.", "caveats": ["By our own rule, a cell is partly crystallised if its cations' strongest Bragg peak is over half a perfect crystal's. Glassy ones have 0.15 to 0.4 of it, and some lie between.", "The hybrid's gaps of these glasses can miss those of real films by about 2 eV either way. Silica's is 9.9 eV against a measured 8.9 (Afanas'ev and Stesmans, 2000), and MgO's barriers on GaN are 2.3 eV for holes and 0.1 for electrons, against a measured 1.2 and 2.8 (Supardan and colleagues, 2019)."], "against_photoemission": "This very pair wasn't compared. In the check's MgO on GaN, the insulator's conduction edge over the channel's valence edge is 2.91 eV below one group's measured value, and the barrier for holes is 1.12 eV above one group's measured value. In the check's SiO₂ on GaN, the barrier for holes is within 0.1 eV of the median of 2 series of measurements (whose values span 1.2 eV). This design may miss by another amount.", "quench_ps": 14.1, "partly_crystallised": false, "strongest_bragg_peak_of_the_cations": 0.229, "barriers_ev": {"electrons": 2.899, "holes": 1.807}, "r2scan_gap_at_one_k_point_ev": 2.069, "largest_force_left_ev_angstrom": 0.12, "structure_from_learned_potential": {"lattice_angstrom": [[9.567, 5.524, 0.0], [-9.567, 5.524, 0.0], [0.0, 0.0, 46.982]], "sites_fractional": [["Ga", 0.0024, 0.5024, 0.5979], ["Ga", 0.1633, 0.8311, 0.5992], ["Ga", 0.0026, 0.006, 0.5945], ["Ga", 0.1599, 0.3334, 0.5988], ["Ga", 0.3282, 0.6755, 0.5993], ["Ga", 0.3347, 0.172, 0.5961], ["Ga", 0.501, 0.5057, 0.5948], ["Ga", 0.6686, 0.8393, 0.5962], ["Ga", 0.5014, 0.9971, 0.6014], ["Ga", 0.6656, 0.3354, 0.5915], ["Ga", 0.8323, 0.676, 0.5961], ["Ga", 0.8345, 0.1685, 0.595], ["N", 0.1608, 0.668, 0.5829], ["N", 0.3348, 0.0007, 0.5869], ["N", 0.1691, 0.1742, 0.5829], ["N", 0.3288, 0.5038, 0.586], ["N", 0.4998, 0.8358, 0.5838], ["N", 0.5018, 0.3376, 0.5816], ["N", 0.6659, 0.6726, 0.5822], ["N", 0.8349, 0.0022, 0.582], ["N", 0.6625, 0.1666, 0.5839], ["N", 0.8337, 0.5048, 0.5855], ["N", 0.0026, 0.8375, 0.5823], ["N", 0.9984, 0.3367, 0.5829], ["Ga", 0.1663, 0.6673, 0.5421], ["Ga", 0.3336, 0.999, 0.5433], ["Ga", 0.1668, 0.1682, 0.5416], ["Ga", 0.3315, 0.5008, 0.5429], ["Ga", 0.4995, 0.8334, 0.5425], ["Ga", 0.4993, 0.3337, 0.5405], ["Ga", 0.6669, 0.6682, 0.5412], ["Ga", 0.8334, 0.9994, 0.5411], ["Ga", 0.6652, 0.1645, 0.5416], ["Ga", 0.8354, 0.5021, 0.5418], ["Ga", 0.0014, 0.8341, 0.5416], ["Ga", 0.0005, 0.3341, 0.5417], ["N", 0.0, 0.5, 0.5283], ["N", 0.1667, 0.8333, 0.5283], ["N", 0.0, 0.0, 0.5283], ["N", 0.1667, 0.3333, 0.5283], ["N", 0.3333, 0.6667, 0.5283], ["N", 0.3333, 0.1667, 0.5283], ["N", 0.5, 0.5, 0.5283], ["N", 0.6667, 0.8333, 0.5283], ["N", 0.5, 0.0, 0.5283], ["N", 0.6667, 0.3333, 0.5283], ["N", 0.8333, 0.6667, 0.5283], ["N", 0.8333, 0.1667, 0.5283], ["Ga", 0.0, 0.5, 0.4866], ["Ga", 0.1667, 0.8333, 0.4866], ["Ga", 0.0, 0.0, 0.4866], ["Ga", 0.1667, 0.3333, 0.4866], ["Ga", 0.3333, 0.6667, 0.4866], ["Ga", 0.3333, 0.1667, 0.4866], ["Ga", 0.5, 0.5, 0.4866], ["Ga", 0.6667, 0.8333, 0.4866], ["Ga", 0.5, 0.0, 0.4866], ["Ga", 0.6667, 0.3333, 0.4866], ["Ga", 0.8333, 0.6667, 0.4866], ["Ga", 0.8333, 0.1667, 0.4866], ["N", 0.1667, 0.6667, 0.473], ["N", 0.3333, 1.0, 0.473], ["N", 0.1667, 0.1667, 0.473], ["N", 0.3333, 0.5, 0.473], ["N", 0.5, 0.8333, 0.473], ["N", 0.5, 0.3333, 0.473], ["N", 0.6667, 0.6667, 0.473], ["N", 0.8333, 1.0, 0.473], ["N", 0.6667, 0.1667, 0.473], ["N", 0.8333, 0.5, 0.473], ["N", 0.0, 0.8333, 0.473], ["N", 1.0, 0.3333, 0.473], ["Ga", 0.1667, 0.6667, 0.4314], ["Ga", 0.3333, 1.0, 0.4314], ["Ga", 0.1667, 0.1667, 0.4314], ["Ga", 0.3333, 0.5, 0.4314], ["Ga", 0.5, 0.8333, 0.4314], ["Ga", 0.5, 0.3333, 0.4314], ["Ga", 0.6667, 0.6667, 0.4314], ["Ga", 0.8333, 1.0, 0.4314], ["Ga", 0.6667, 0.1667, 0.4314], ["Ga", 0.8333, 0.5, 0.4314], ["Ga", 0.0, 0.8333, 0.4314], ["Ga", 1.0, 0.3333, 0.4314], ["N", 0.0, 0.5, 0.4177], ["N", 0.1667, 0.8333, 0.4177], ["N", 0.0, 0.0, 0.4177], ["N", 0.1667, 0.3333, 0.4177], ["N", 0.3333, 0.6667, 0.4177], ["N", 0.3333, 0.1667, 0.4177], ["N", 0.5, 0.5, 0.4177], ["N", 0.6667, 0.8333, 0.4177], ["N", 0.5, 0.0, 0.4177], ["N", 0.6667, 0.3333, 0.4177], ["N", 0.8333, 0.6667, 0.4177], ["N", 0.8333, 0.1667, 0.4177], ["Ga", 0.0, 0.5, 0.3761], ["Ga", 0.1667, 0.8333, 0.3761], ["Ga", 0.0, 0.0, 0.3761], ["Ga", 0.1667, 0.3333, 0.3761], ["Ga", 0.3333, 0.6667, 0.3761], ["Ga", 0.3333, 0.1667, 0.3761], ["Ga", 0.5, 0.5, 0.3761], ["Ga", 0.6667, 0.8333, 0.3761], ["Ga", 0.5, 0.0, 0.3761], ["Ga", 0.6667, 0.3333, 0.3761], ["Ga", 0.8333, 0.6667, 0.3761], ["Ga", 0.8333, 0.1667, 0.3761], ["N", 0.1667, 0.6667, 0.3625], ["N", 0.3333, 1.0, 0.3625], ["N", 0.1667, 0.1667, 0.3625], ["N", 0.3333, 0.5, 0.3625], ["N", 0.5, 0.8333, 0.3625], ["N", 0.5, 0.3333, 0.3625], ["N", 0.6667, 0.6667, 0.3625], ["N", 0.8333, 1.0, 0.3625], ["N", 0.6667, 0.1667, 0.3625], ["N", 0.8333, 0.5, 0.3625], ["N", 0.0, 0.8333, 0.3625], ["N", 1.0, 0.3333, 0.3625], ["H", 0.3333, 1.0, 0.3407], ["H", 0.1667, 0.1667, 0.3407], ["H", 0.3333, 0.5, 0.3407], ["H", 0.5, 0.8333, 0.3407], ["H", 0.6667, 0.6667, 0.3407], ["H", 0.6667, 0.1667, 0.3407], ["H", 0.8333, 0.5, 0.3407], ["H", 0.0, 0.8333, 0.3407], ["H", 1.0, 0.3333, 0.3407], ["Ga", 0.9991, 0.4927, 0.9975], ["Ga", 0.1719, 0.8346, 0.9993], ["Ga", 0.9956, 0.9873, 0.996], ["Ga", 0.1609, 0.3264, 0.0002], ["Ga", 0.3336, 0.6641, 0.0005], ["Ga", 0.3377, 0.173, 0.0005], ["Ga", 0.5012, 0.5064, 0.0058], ["Ga", 0.6667, 0.8366, 0.0001], ["Ga", 0.4981, 0.0036, 0.9967], ["Ga", 0.6681, 0.3313, 0.0028], ["Ga", 0.8348, 0.6627, 0.0021], ["Ga", 0.83, 0.1617, 0.0014], ["N", 0.1636, 0.6622, 0.0119], ["N", 0.335, 0.0049, 0.0129], ["N", 0.1628, 0.1588, 0.0113], ["N", 0.3265, 0.4934, 0.0147], ["N", 0.4971, 0.8354, 0.0131], ["N", 0.5005, 0.3355, 0.0156], ["N", 0.6717, 0.6724, 0.0151], ["N", 0.8387, 0.9991, 0.0132], ["N", 0.6652, 0.1632, 0.0142], ["N", 0.8379, 0.4968, 0.014], ["N", 0.0042, 0.8316, 0.0135], ["N", 0.9981, 0.3302, 0.0139], ["Ga", 0.1655, 0.6658, 0.0545], ["Ga", 0.3344, 0.0007, 0.0547], ["Ga", 0.1655, 0.1647, 0.0544], ["Ga", 0.3313, 0.499, 0.0561], ["Ga", 0.4998, 0.8344, 0.0546], ["Ga", 0.4997, 0.3326, 0.0565], ["Ga", 0.6685, 0.6689, 0.0562], ["Ga", 0.835, 0.9998, 0.0549], ["Ga", 0.6659, 0.1651, 0.0554], ["Ga", 0.8349, 0.4997, 0.0555], ["Ga", 0.0016, 0.8344, 0.0549], ["Ga", 0.9997, 0.3335, 0.0553], ["N", 0.0, 0.5, 0.0689], ["N", 0.1667, 0.8333, 0.0689], ["N", 0.0, 0.0, 0.0689], ["N", 0.1667, 0.3333, 0.0689], ["N", 0.3333, 0.6667, 0.0689], ["N", 0.3333, 0.1667, 0.0689], ["N", 0.5, 0.5, 0.0689], ["N", 0.6667, 0.8333, 0.0689], ["N", 0.5, 0.0, 0.0689], ["N", 0.6667, 0.3333, 0.0689], ["N", 0.8333, 0.6667, 0.0689], ["N", 0.8333, 0.1667, 0.0689], ["Ga", 0.0, 0.5, 0.1106], ["Ga", 0.1667, 0.8333, 0.1106], ["Ga", 0.0, 0.0, 0.1106], ["Ga", 0.1667, 0.3333, 0.1106], ["Ga", 0.3333, 0.6667, 0.1106], ["Ga", 0.3333, 0.1667, 0.1106], ["Ga", 0.5, 0.5, 0.1106], ["Ga", 0.6667, 0.8333, 0.1106], ["Ga", 0.5, 0.0, 0.1106], ["Ga", 0.6667, 0.3333, 0.1106], ["Ga", 0.8333, 0.6667, 0.1106], ["Ga", 0.8333, 0.1667, 0.1106], ["N", 0.1667, 0.6667, 0.1242], ["N", 0.3333, 1.0, 0.1242], ["N", 0.1667, 0.1667, 0.1242], ["N", 0.3333, 0.5, 0.1242], ["N", 0.5, 0.8333, 0.1242], ["N", 0.5, 0.3333, 0.1242], ["N", 0.6667, 0.6667, 0.1242], ["N", 0.8333, 1.0, 0.1242], ["N", 0.6667, 0.1667, 0.1242], ["N", 0.8333, 0.5, 0.1242], ["N", 0.0, 0.8333, 0.1242], ["N", 1.0, 0.3333, 0.1242], ["Ga", 0.1667, 0.6667, 0.1658], ["Ga", 0.3333, 1.0, 0.1658], ["Ga", 0.1667, 0.1667, 0.1658], ["Ga", 0.3333, 0.5, 0.1658], ["Ga", 0.5, 0.8333, 0.1658], ["Ga", 0.5, 0.3333, 0.1658], ["Ga", 0.6667, 0.6667, 0.1658], ["Ga", 0.8333, 1.0, 0.1658], ["Ga", 0.6667, 0.1667, 0.1658], ["Ga", 0.8333, 0.5, 0.1658], ["Ga", 0.0, 0.8333, 0.1658], ["Ga", 1.0, 0.3333, 0.1658], ["N", 0.0, 0.5, 0.1795], ["N", 0.1667, 0.8333, 0.1795], ["N", 0.0, 0.0, 0.1795], ["N", 0.1667, 0.3333, 0.1795], ["N", 0.3333, 0.6667, 0.1795], ["N", 0.3333, 0.1667, 0.1795], ["N", 0.5, 0.5, 0.1795], ["N", 0.6667, 0.8333, 0.1795], ["N", 0.5, 0.0, 0.1795], ["N", 0.6667, 0.3333, 0.1795], ["N", 0.8333, 0.6667, 0.1795], ["N", 0.8333, 0.1667, 0.1795], ["Ga", 0.0, 0.5, 0.2211], ["Ga", 0.1667, 0.8333, 0.2211], ["Ga", 0.0, 0.0, 0.2211], ["Ga", 0.1667, 0.3333, 0.2211], ["Ga", 0.3333, 0.6667, 0.2211], ["Ga", 0.3333, 0.1667, 0.2211], ["Ga", 0.5, 0.5, 0.2211], ["Ga", 0.6667, 0.8333, 0.2211], ["Ga", 0.5, 0.0, 0.2211], ["Ga", 0.6667, 0.3333, 0.2211], ["Ga", 0.8333, 0.6667, 0.2211], ["Ga", 0.8333, 0.1667, 0.2211], ["N", 0.1667, 0.6667, 0.2347], ["N", 0.3333, 1.0, 0.2347], ["N", 0.1667, 0.1667, 0.2347], ["N", 0.3333, 0.5, 0.2347], ["N", 0.5, 0.8333, 0.2347], ["N", 0.5, 0.3333, 0.2347], ["N", 0.6667, 0.6667, 0.2347], ["N", 0.8333, 1.0, 0.2347], ["N", 0.6667, 0.1667, 0.2347], ["N", 0.8333, 0.5, 0.2347], ["N", 0.0, 0.8333, 0.2347], ["N", 1.0, 0.3333, 0.2347], ["H", 0.3333, 1.0, 0.2565], ["H", 0.1667, 0.1667, 0.2565], ["H", 0.3333, 0.5, 0.2565], ["H", 0.5, 0.8333, 0.2565], ["H", 0.6667, 0.6667, 0.2565], ["H", 0.6667, 0.1667, 0.2565], ["H", 0.8333, 0.5, 0.2565], ["H", 0.0, 0.8333, 0.2565], ["H", 1.0, 0.3333, 0.2565], ["O", 0.5663, 0.2185, 0.8979], ["Si", 0.8291, 0.4007, 0.7482], ["O", 0.2377, 0.5316, 0.7731], ["O", 0.3179, 0.9356, 0.9078], ["O", 0.1112, 0.2811, 0.9607], ["O", 0.9418, 0.8553, 0.6793], ["O", 0.1129, 0.1207, 0.8637], ["Mg", 0.7795, 0.411, 0.6843], ["O", 0.0711, 0.763, 0.7776], ["O", 0.3992, 0.088, 0.7989], ["Si", 0.3238, 0.6175, 0.9298], ["Si", 0.6579, 0.3864, 0.9023], ["Mg", 0.9837, 0.6677, 0.8474], ["O", 0.828, 0.0098, 0.8541], ["O", 0.1029, 0.2225, 0.6994], ["O", 0.6048, 0.3437, 0.6609], ["Mg", 0.9758, 0.183, 0.8733], ["Si", 0.7045, 0.0164, 0.6495], ["O", 0.8561, 0.2763, 0.8585], ["O", 0.0149, 0.5475, 0.8755], ["Si", 0.2562, 0.4161, 0.8402], ["Mg", 0.8879, 0.1638, 0.7055], ["Mg", 0.743, 0.1093, 0.83], ["Si", 0.2898, 0.0631, 0.7058], ["O", 0.8376, 0.7298, 0.6335], ["O", 0.1937, 0.2774, 0.7556], ["O", 0.3752, 0.2403, 0.9594], ["Si", 0.2295, 0.2869, 0.7223], ["O", 0.5868, 0.346, 0.8207], ["Mg", 0.4331, 0.5654, 0.8833], ["O", 0.5478, 0.5136, 0.6325], ["O", 0.9878, 0.529, 0.7503], ["O", 0.7267, 0.0154, 0.6827], ["O", 0.4726, 0.6601, 0.6753], ["O", 0.5496, 0.9983, 0.6401], ["O", 0.9025, 0.7661, 0.8689], ["Si", 0.0493, 0.3902, 0.6577], ["Mg", 0.4206, 0.11, 0.9303], ["Si", 0.6958, 0.4553, 0.7975], ["O", 0.6306, 0.6952, 0.8739], ["Mg", 0.6509, 0.6881, 0.6571], ["Si", 0.8677, 0.7054, 0.6961], ["Mg", 0.9658, 0.9432, 0.848], ["O", 0.3685, 0.1496, 0.8522], ["O", 0.2095, 0.6694, 0.9217], ["O", 0.7497, 0.0825, 0.7902], ["Si", 0.7574, 0.6748, 0.884], ["Mg", 0.1439, 0.6824, 0.6627], ["O", 0.6706, 0.8521, 0.9619], ["Mg", 0.2889, 0.8997, 0.7874], ["Mg", 0.6072, 0.6868, 0.9408], ["O", 0.9199, 0.3277, 0.6797], ["Mg", 0.9947, 0.5361, 0.9173], ["O", 0.0357, 0.7556, 0.9222], ["O", 0.6465, 0.3473, 0.9648], ["O", 0.8323, 0.6046, 0.8115], ["O", 0.3181, 0.2047, 0.7217], ["O", 0.678, 0.8616, 0.6361], ["Mg", 0.6528, 0.5651, 0.7344], ["Si", 0.2069, 0.8164, 0.9283], ["Mg", 0.0363, 0.7145, 0.7367], ["O", 0.5229, 0.5169, 0.9663], ["O", 0.3394, 0.626, 0.9633], ["O", 0.2803, 0.4673, 0.9153], ["O", 0.9589, 0.6295, 0.6891], ["O", 0.2948, 0.1892, 0.9051], ["Si", 0.9918, 0.4302, 0.8522], ["O", 0.5581, 0.4288, 0.9214], ["Mg", 0.2475, 0.2898, 0.9322], ["O", 0.6249, 0.5177, 0.7768], ["O", 0.8533, 0.8246, 0.7855], ["O", 0.3475, 0.5845, 0.8447], ["Si", 0.4803, 0.3651, 0.6507], ["O", 0.1063, 0.3721, 0.8547], ["Mg", 0.482, 0.0108, 0.8771], ["O", 0.8498, 0.6551, 0.9636], ["O", 0.03, 0.009, 0.6336], ["Si", 0.3451, 0.5112, 0.6842], ["Si", 0.3335, 0.881, 0.7204], ["Mg", 0.1036, 0.5906, 0.7872], ["O", 0.8834, 0.0654, 0.7432], ["O", 0.5115, 0.0359, 0.9586], ["O", 0.6495, 0.0217, 0.9009], ["O", 0.7603, 0.375, 0.7801], ["O", 0.6093, 0.7194, 0.7483], ["O", 0.2204, 0.8575, 0.9613], ["Si", 0.4064, 0.7416, 0.8274], ["Si", 0.1699, 0.3674, 0.7792], ["O", 0.1024, 0.8098, 0.6376], ["Si", 0.8604, 0.1625, 0.7662], ["O", 0.8247, 0.1487, 0.633], ["O", 0.1081, 0.3045, 0.6379], ["O", 0.9997, 0.4448, 0.9574], ["O", 0.5759, 0.1168, 0.8415], ["Mg", 0.4409, 0.8153, 0.664], ["O", 0.4815, 0.8469, 0.8538], ["O", 0.1965, 0.5014, 0.6744], ["O", 0.2392, 0.3527, 0.8092], ["O", 0.9857, 0.9331, 0.9566], ["O", 0.8743, 0.7408, 0.73], ["O", 0.8281, 0.2535, 0.7413], ["O", 0.5063, 0.7371, 0.8027], ["O", 0.9618, 0.2642, 0.9132], ["O", 0.0083, 0.511, 0.8231], ["O", 0.4766, 0.7104, 0.9148], ["Mg", 0.6518, 0.8839, 0.8749], ["O", 0.7056, 0.5093, 0.8783], ["O", 0.0014, 0.2876, 0.7827], ["O", 0.3005, 0.7786, 0.6936], ["O", 0.2801, 0.7514, 0.8123], ["O", 0.0217, 0.4965, 0.6371], ["O", 0.3556, 0.8289, 0.7509], ["O", 0.0429, 0.8492, 0.8248], ["O", 0.3051, 0.7318, 0.6338], ["Mg", 0.7646, 0.2235, 0.8974], ["Si", 0.9874, 0.8562, 0.6465], ["Si", 0.9506, 0.7663, 0.7976], ["O", 0.7997, 0.4032, 0.9147], ["Mg", 0.4263, 0.6982, 0.7616], ["Mg", 0.6491, 0.9954, 0.9421], ["Si", 0.4835, 0.1739, 0.826], ["O", 0.8307, 0.1647, 0.9613], ["O", 0.339, 0.3676, 0.8623], ["Mg", 0.6469, 0.6984, 0.7889], ["Si", 0.5319, 0.3837, 0.9548], ["O", 0.3547, 0.2365, 0.6323], ["O", 0.7026, 0.6138, 0.69], ["Si", 0.9223, 0.7818, 0.9414], ["Si", 0.9754, 0.2892, 0.9474], ["O", 0.7867, 0.733, 0.9184], ["O", 0.33, 0.4601, 0.7174], ["O", 0.194, 0.9059, 0.7243], ["O", 0.3668, 0.3836, 0.6709], ["Mg", 0.1717, 0.1796, 0.6601], ["O", 0.7377, 0.4281, 0.7249], ["Mg", 0.8101, 0.8686, 0.7465], ["O", 0.4296, 0.0443, 0.7098], ["O", 0.2255, 0.0509, 0.6756], ["Si", 0.2776, 0.1961, 0.8714]]}, "structure_after_r2scan": {"lattice_angstrom": [[9.567, 5.524, 0.0], [-9.567, 5.524, 0.0], [0.0, 0.0, 46.982]], "sites_fractional": [["Ga", 0.0044, 0.5005, 0.5988], ["Ga", 0.1639, 0.831, 0.598], ["Ga", 0.0022, 0.004, 0.5947], ["Ga", 0.1624, 0.3305, 0.5981], ["Ga", 0.3309, 0.674, 0.599], ["Ga", 0.3345, 0.1718, 0.5949], ["Ga", 0.5012, 0.5063, 0.5928], ["Ga", 0.6694, 0.8379, 0.5964], ["Ga", 0.5053, 0.9981, 0.6018], ["Ga", 0.6606, 0.3346, 0.6001], ["Ga", 0.8332, 0.6716, 0.5954], ["Ga", 0.8337, 0.1688, 0.5954], ["N", 0.1625, 0.667, 0.5832], ["N", 0.3364, 0.0002, 0.5868], ["N", 0.1673, 0.1704, 0.5823], ["N", 0.3282, 0.5023, 0.5849], ["N", 0.5017, 0.836, 0.5838], ["N", 0.503, 0.3376, 0.5817], ["N", 0.6689, 0.6734, 0.5818], ["N", 0.8353, 0.0021, 0.5823], ["N", 0.6631, 0.1698, 0.5851], ["N", 0.8331, 0.4998, 0.5865], ["N", 0.0025, 0.8363, 0.5821], ["N", 0.0001, 0.3355, 0.5833], ["Ga", 0.1658, 0.6665, 0.5422], ["Ga", 0.3344, 0.999, 0.5432], ["Ga", 0.1666, 0.1677, 0.5413], ["Ga", 0.3311, 0.5005, 0.5425], ["Ga", 0.5, 0.8339, 0.5425], ["Ga", 0.5015, 0.3337, 0.5411], ["Ga", 0.6677, 0.6687, 0.5409], ["Ga", 0.8333, 0.9998, 0.5414], ["Ga", 0.6648, 0.1668, 0.543], ["Ga", 0.8333, 0.499, 0.5432], ["Ga", 0.001, 0.8338, 0.5414], ["Ga", 0.0003, 0.334, 0.542], ["N", 0.0, 0.5, 0.5283], ["N", 0.1667, 0.8333, 0.5283], ["N", 0.0, 0.0, 0.5283], ["N", 0.1667, 0.3333, 0.5283], ["N", 0.3333, 0.6667, 0.5283], ["N", 0.3333, 0.1667, 0.5283], ["N", 0.5, 0.5, 0.5283], ["N", 0.6667, 0.8333, 0.5283], ["N", 0.5, 0.0, 0.5283], ["N", 0.6667, 0.3333, 0.5283], ["N", 0.8333, 0.6667, 0.5283], ["N", 0.8333, 0.1667, 0.5283], ["Ga", 0.0, 0.5, 0.4866], ["Ga", 0.1667, 0.8333, 0.4866], ["Ga", 0.0, 0.0, 0.4866], ["Ga", 0.1667, 0.3333, 0.4866], ["Ga", 0.3333, 0.6667, 0.4866], ["Ga", 0.3333, 0.1667, 0.4866], ["Ga", 0.5, 0.5, 0.4866], ["Ga", 0.6667, 0.8333, 0.4866], ["Ga", 0.5, 0.0, 0.4866], ["Ga", 0.6667, 0.3333, 0.4866], ["Ga", 0.8333, 0.6667, 0.4866], ["Ga", 0.8333, 0.1667, 0.4866], ["N", 0.1667, 0.6667, 0.473], ["N", 0.3333, 1.0, 0.473], ["N", 0.1667, 0.1667, 0.473], ["N", 0.3333, 0.5, 0.473], ["N", 0.5, 0.8333, 0.473], ["N", 0.5, 0.3333, 0.473], ["N", 0.6667, 0.6667, 0.473], ["N", 0.8333, 1.0, 0.473], ["N", 0.6667, 0.1667, 0.473], ["N", 0.8333, 0.5, 0.473], ["N", 0.0, 0.8333, 0.473], ["N", 1.0, 0.3333, 0.473], ["Ga", 0.1667, 0.6667, 0.4314], ["Ga", 0.3333, 1.0, 0.4314], ["Ga", 0.1667, 0.1667, 0.4314], ["Ga", 0.3333, 0.5, 0.4314], ["Ga", 0.5, 0.8333, 0.4314], ["Ga", 0.5, 0.3333, 0.4314], ["Ga", 0.6667, 0.6667, 0.4314], ["Ga", 0.8333, 1.0, 0.4314], ["Ga", 0.6667, 0.1667, 0.4314], ["Ga", 0.8333, 0.5, 0.4314], ["Ga", 0.0, 0.8333, 0.4314], ["Ga", 1.0, 0.3333, 0.4314], ["N", 0.0, 0.5, 0.4177], ["N", 0.1667, 0.8333, 0.4177], ["N", 0.0, 0.0, 0.4177], ["N", 0.1667, 0.3333, 0.4177], ["N", 0.3333, 0.6667, 0.4177], ["N", 0.3333, 0.1667, 0.4177], ["N", 0.5, 0.5, 0.4177], ["N", 0.6667, 0.8333, 0.4177], ["N", 0.5, 0.0, 0.4177], ["N", 0.6667, 0.3333, 0.4177], ["N", 0.8333, 0.6667, 0.4177], ["N", 0.8333, 0.1667, 0.4177], ["Ga", 0.0, 0.5, 0.3761], ["Ga", 0.1667, 0.8333, 0.3761], ["Ga", 0.0, 0.0, 0.3761], ["Ga", 0.1667, 0.3333, 0.3761], ["Ga", 0.3333, 0.6667, 0.3761], ["Ga", 0.3333, 0.1667, 0.3761], ["Ga", 0.5, 0.5, 0.3761], ["Ga", 0.6667, 0.8333, 0.3761], ["Ga", 0.5, 0.0, 0.3761], ["Ga", 0.6667, 0.3333, 0.3761], ["Ga", 0.8333, 0.6667, 0.3761], ["Ga", 0.8333, 0.1667, 0.3761], ["N", 0.1667, 0.6667, 0.3625], ["N", 0.3333, 1.0, 0.3625], ["N", 0.1667, 0.1667, 0.3625], ["N", 0.3333, 0.5, 0.3625], ["N", 0.5, 0.8333, 0.3625], ["N", 0.5, 0.3333, 0.3625], ["N", 0.6667, 0.6667, 0.3625], ["N", 0.8333, 1.0, 0.3625], ["N", 0.6667, 0.1667, 0.3625], ["N", 0.8333, 0.5, 0.3625], ["N", 0.0, 0.8333, 0.3625], ["N", 1.0, 0.3333, 0.3625], ["H", 0.3333, 1.0, 0.3407], ["H", 0.1667, 0.1667, 0.3407], ["H", 0.3333, 0.5, 0.3407], ["H", 0.5, 0.8333, 0.3407], ["H", 0.6667, 0.6667, 0.3407], ["H", 0.6667, 0.1667, 0.3407], ["H", 0.8333, 0.5, 0.3407], ["H", 0.0, 0.8333, 0.3407], ["H", 1.0, 0.3333, 0.3407], ["Ga", 0.9977, 0.491, 0.9972], ["Ga", 0.1707, 0.8332, 0.999], ["Ga", 0.9943, 0.9857, 0.996], ["Ga", 0.1599, 0.325, 1.0], ["Ga", 0.332, 0.6625, 0.0006], ["Ga", 0.3364, 0.1717, 0.0004], ["Ga", 0.5008, 0.5053, 0.0053], ["Ga", 0.6655, 0.8353, 1.0], ["Ga", 0.4969, 0.0024, 0.9965], ["Ga", 0.667, 0.3302, 0.0027], ["Ga", 0.8353, 0.6614, 0.0021], ["Ga", 0.8291, 0.1606, 0.0014], ["N", 0.1624, 0.6611, 0.0119], ["N", 0.3339, 0.0036, 0.0129], ["N", 0.1618, 0.1576, 0.0115], ["N", 0.3263, 0.492, 0.0147], ["N", 0.4959, 0.8339, 0.0131], ["N", 0.4996, 0.3345, 0.0156], ["N", 0.6716, 0.6712, 0.0148], ["N", 0.8376, 0.9978, 0.0132], ["N", 0.6644, 0.1622, 0.0141], ["N", 0.837, 0.495, 0.0141], ["N", 0.0039, 0.831, 0.0136], ["N", 0.9977, 0.3292, 0.0138], ["Ga", 0.1651, 0.6656, 0.0543], ["Ga", 0.3342, 0.0006, 0.0546], ["Ga", 0.1653, 0.1645, 0.0543], ["Ga", 0.3312, 0.4987, 0.0559], ["Ga", 0.4995, 0.8344, 0.0546], ["Ga", 0.4996, 0.3327, 0.0564], ["Ga", 0.6685, 0.6688, 0.056], ["Ga", 0.8348, 0.9996, 0.0548], ["Ga", 0.6657, 0.165, 0.0553], ["Ga", 0.8348, 0.4994, 0.0554], ["Ga", 0.0015, 0.8344, 0.0549], ["Ga", 0.9996, 0.3335, 0.0552], ["N", 0.0, 0.5, 0.0689], ["N", 0.1667, 0.8333, 0.0689], ["N", 0.0, 0.0, 0.0689], ["N", 0.1667, 0.3333, 0.0689], ["N", 0.3333, 0.6667, 0.0689], ["N", 0.3333, 0.1667, 0.0689], ["N", 0.5, 0.5, 0.0689], ["N", 0.6667, 0.8333, 0.0689], ["N", 0.5, 0.0, 0.0689], ["N", 0.6667, 0.3333, 0.0689], ["N", 0.8333, 0.6667, 0.0689], ["N", 0.8333, 0.1667, 0.0689], ["Ga", 0.0, 0.5, 0.1106], ["Ga", 0.1667, 0.8333, 0.1106], ["Ga", 0.0, 0.0, 0.1106], ["Ga", 0.1667, 0.3333, 0.1106], ["Ga", 0.3333, 0.6667, 0.1106], ["Ga", 0.3333, 0.1667, 0.1106], ["Ga", 0.5, 0.5, 0.1106], ["Ga", 0.6667, 0.8333, 0.1106], ["Ga", 0.5, 0.0, 0.1106], ["Ga", 0.6667, 0.3333, 0.1106], ["Ga", 0.8333, 0.6667, 0.1106], ["Ga", 0.8333, 0.1667, 0.1106], ["N", 0.1667, 0.6667, 0.1242], ["N", 0.3333, 1.0, 0.1242], ["N", 0.1667, 0.1667, 0.1242], ["N", 0.3333, 0.5, 0.1242], ["N", 0.5, 0.8333, 0.1242], ["N", 0.5, 0.3333, 0.1242], ["N", 0.6667, 0.6667, 0.1242], ["N", 0.8333, 1.0, 0.1242], ["N", 0.6667, 0.1667, 0.1242], ["N", 0.8333, 0.5, 0.1242], ["N", 0.0, 0.8333, 0.1242], ["N", 1.0, 0.3333, 0.1242], ["Ga", 0.1667, 0.6667, 0.1658], ["Ga", 0.3333, 1.0, 0.1658], ["Ga", 0.1667, 0.1667, 0.1658], ["Ga", 0.3333, 0.5, 0.1658], ["Ga", 0.5, 0.8333, 0.1658], ["Ga", 0.5, 0.3333, 0.1658], ["Ga", 0.6667, 0.6667, 0.1658], ["Ga", 0.8333, 1.0, 0.1658], ["Ga", 0.6667, 0.1667, 0.1658], ["Ga", 0.8333, 0.5, 0.1658], ["Ga", 0.0, 0.8333, 0.1658], ["Ga", 1.0, 0.3333, 0.1658], ["N", 0.0, 0.5, 0.1795], ["N", 0.1667, 0.8333, 0.1795], ["N", 0.0, 0.0, 0.1795], ["N", 0.1667, 0.3333, 0.1795], ["N", 0.3333, 0.6667, 0.1795], ["N", 0.3333, 0.1667, 0.1795], ["N", 0.5, 0.5, 0.1795], ["N", 0.6667, 0.8333, 0.1795], ["N", 0.5, 0.0, 0.1795], ["N", 0.6667, 0.3333, 0.1795], ["N", 0.8333, 0.6667, 0.1795], ["N", 0.8333, 0.1667, 0.1795], ["Ga", 0.0, 0.5, 0.2211], ["Ga", 0.1667, 0.8333, 0.2211], ["Ga", 0.0, 0.0, 0.2211], ["Ga", 0.1667, 0.3333, 0.2211], ["Ga", 0.3333, 0.6667, 0.2211], ["Ga", 0.3333, 0.1667, 0.2211], ["Ga", 0.5, 0.5, 0.2211], ["Ga", 0.6667, 0.8333, 0.2211], ["Ga", 0.5, 0.0, 0.2211], ["Ga", 0.6667, 0.3333, 0.2211], ["Ga", 0.8333, 0.6667, 0.2211], ["Ga", 0.8333, 0.1667, 0.2211], ["N", 0.1667, 0.6667, 0.2347], ["N", 0.3333, 1.0, 0.2347], ["N", 0.1667, 0.1667, 0.2347], ["N", 0.3333, 0.5, 0.2347], ["N", 0.5, 0.8333, 0.2347], ["N", 0.5, 0.3333, 0.2347], ["N", 0.6667, 0.6667, 0.2347], ["N", 0.8333, 1.0, 0.2347], ["N", 0.6667, 0.1667, 0.2347], ["N", 0.8333, 0.5, 0.2347], ["N", 0.0, 0.8333, 0.2347], ["N", 1.0, 0.3333, 0.2347], ["H", 0.3333, 1.0, 0.2565], ["H", 0.1667, 0.1667, 0.2565], ["H", 0.3333, 0.5, 0.2565], ["H", 0.5, 0.8333, 0.2565], ["H", 0.6667, 0.6667, 0.2565], ["H", 0.6667, 0.1667, 0.2565], ["H", 0.8333, 0.5, 0.2565], ["H", 0.0, 0.8333, 0.2565], ["H", 1.0, 0.3333, 0.2565], ["O", 0.5621, 0.2105, 0.8975], ["Si", 0.8354, 0.3884, 0.7487], ["O", 0.2389, 0.516, 0.7733], ["O", 0.3171, 0.9277, 0.9075], ["O", 0.1076, 0.276, 0.9608], ["O", 0.9495, 0.8457, 0.6791], ["O", 0.111, 0.1118, 0.8641], ["Mg", 0.8347, 0.42, 0.6864], ["O", 0.0746, 0.7546, 0.7779], ["O", 0.3976, 0.0786, 0.7992], ["Si", 0.3164, 0.6105, 0.9301], ["Si", 0.6529, 0.3778, 0.902], ["Mg", 0.9749, 0.655, 0.8478], ["O", 0.8272, 0.0015, 0.8536], ["O", 0.1169, 0.2096, 0.6995], ["O", 0.6173, 0.3382, 0.6401], ["Mg", 0.9723, 0.1736, 0.8732], ["Si", 0.7092, 0.0143, 0.6498], ["O", 0.8549, 0.2681, 0.8581], ["O", 0.0108, 0.5374, 0.8758], ["Si", 0.2553, 0.4061, 0.8407], ["Mg", 0.9017, 0.1539, 0.7058], ["Mg", 0.7415, 0.1001, 0.8293], ["Si", 0.2996, 0.0516, 0.7057], ["O", 0.84, 0.7235, 0.6332], ["O", 0.198, 0.2627, 0.7563], ["O", 0.372, 0.2383, 0.9598], ["Si", 0.2395, 0.2723, 0.7233], ["O", 0.5875, 0.3369, 0.8206], ["Mg", 0.4276, 0.5596, 0.8838], ["O", 0.537, 0.5195, 0.6312], ["O", 0.9927, 0.519, 0.7511], ["O", 0.7359, 0.013, 0.6829], ["O", 0.4931, 0.6548, 0.6786], ["O", 0.5533, 0.9936, 0.6407], ["O", 0.8982, 0.7588, 0.8695], ["Si", 0.0727, 0.3877, 0.6578], ["Mg", 0.4146, 0.1042, 0.9294], ["Si", 0.6964, 0.4423, 0.797], ["O", 0.6263, 0.6877, 0.8755], ["Mg", 0.6613, 0.6836, 0.6568], ["Si", 0.8777, 0.6954, 0.6955], ["Mg", 0.9644, 0.9346, 0.8479], ["O", 0.3672, 0.1428, 0.8523], ["O", 0.2019, 0.6618, 0.9223], ["O", 0.7497, 0.0675, 0.7897], ["Si", 0.7538, 0.6671, 0.8848], ["Mg", 0.1596, 0.6863, 0.6617], ["O", 0.6654, 0.8492, 0.9619], ["Mg", 0.2929, 0.891, 0.7872], ["Mg", 0.6024, 0.686, 0.9402], ["O", 0.9472, 0.3254, 0.681], ["Mg", 0.9883, 0.5303, 0.9175], ["O", 0.0338, 0.7541, 0.9215], ["O", 0.6447, 0.3469, 0.9648], ["O", 0.8309, 0.5928, 0.811], ["O", 0.3258, 0.1882, 0.7232], ["O", 0.6807, 0.8576, 0.6365], ["Mg", 0.6562, 0.5514, 0.7334], ["Si", 0.2033, 0.811, 0.9281], ["Mg", 0.0427, 0.7052, 0.7372], ["O", 0.5238, 0.5163, 0.9658], ["O", 0.332, 0.6188, 0.9637], ["O", 0.2744, 0.4603, 0.9158], ["O", 0.9776, 0.6269, 0.6895], ["O", 0.2914, 0.1783, 0.9056], ["Si", 0.9912, 0.4221, 0.8522], ["O", 0.5514, 0.4193, 0.9209], ["Mg", 0.2411, 0.2811, 0.9319], ["O", 0.6266, 0.5024, 0.7755], ["O", 0.8547, 0.8121, 0.7848], ["O", 0.3463, 0.5746, 0.8447], ["Si", 0.4852, 0.3649, 0.6452], ["O", 0.1055, 0.3641, 0.855], ["Mg", 0.4791, 0.9986, 0.8767], ["O", 0.8599, 0.6521, 0.9641], ["O", 0.0332, 0.0017, 0.6337], ["Si", 0.3703, 0.5003, 0.6856], ["Si", 0.34, 0.8678, 0.7201], ["Mg", 0.1106, 0.5825, 0.7878], ["O", 0.8903, 0.0535, 0.7432], ["O", 0.5092, 0.0346, 0.9585], ["O", 0.648, 0.0146, 0.9005], ["O", 0.7612, 0.3612, 0.7799], ["O", 0.6124, 0.7057, 0.7476], ["O", 0.2166, 0.856, 0.9609], ["Si", 0.409, 0.7299, 0.8268], ["Si", 0.172, 0.3524, 0.7797], ["O", 0.106, 0.803, 0.6368], ["Si", 0.8642, 0.1483, 0.7663], ["O", 0.8289, 0.148, 0.6335], ["O", 0.1169, 0.295, 0.6372], ["O", 0.9956, 0.4391, 0.9573], ["O", 0.5748, 0.1081, 0.8416], ["Mg", 0.454, 0.8015, 0.6643], ["O", 0.4829, 0.8369, 0.8531], ["O", 0.2236, 0.4862, 0.6739], ["O", 0.2407, 0.34, 0.81], ["O", 0.9804, 0.9287, 0.9567], ["O", 0.8775, 0.7277, 0.7293], ["O", 0.8376, 0.2435, 0.7416], ["O", 0.5085, 0.7208, 0.8026], ["O", 0.9581, 0.2559, 0.9132], ["O", 0.0091, 0.5034, 0.8232], ["O", 0.4681, 0.7053, 0.9152], ["Mg", 0.653, 0.8785, 0.8744], ["O", 0.7038, 0.5026, 0.8784], ["O", 0.0037, 0.2701, 0.7837], ["O", 0.3098, 0.7675, 0.6931], ["O", 0.2843, 0.7406, 0.8113], ["O", 0.0382, 0.4934, 0.6384], ["O", 0.3574, 0.8138, 0.7507], ["O", 0.0389, 0.836, 0.8253], ["O", 0.3165, 0.7201, 0.6348], ["Mg", 0.7608, 0.2166, 0.8965], ["Si", 0.9906, 0.8479, 0.6459], ["Si", 0.9519, 0.7553, 0.7975], ["O", 0.7941, 0.3946, 0.9149], ["Mg", 0.4279, 0.6826, 0.7613], ["Mg", 0.6464, 0.9936, 0.9418], ["Si", 0.4822, 0.1652, 0.8262], ["O", 0.8278, 0.1605, 0.9616], ["O", 0.3366, 0.359, 0.8635], ["Mg", 0.6488, 0.6829, 0.7881], ["Si", 0.5288, 0.3806, 0.9545], ["O", 0.3436, 0.2374, 0.6312], ["O", 0.7159, 0.5951, 0.6875], ["Si", 0.9217, 0.7775, 0.9415], ["Si", 0.9719, 0.2839, 0.9472], ["O", 0.783, 0.724, 0.9193], ["O", 0.3445, 0.4447, 0.7186], ["O", 0.2004, 0.8936, 0.7234], ["O", 0.4115, 0.3812, 0.6741], ["Mg", 0.1758, 0.1647, 0.6598], ["O", 0.7502, 0.4157, 0.7238], ["Mg", 0.8117, 0.8556, 0.7461], ["O", 0.4384, 0.0315, 0.7101], ["O", 0.2421, 0.0451, 0.675], ["Si", 0.2758, 0.1873, 0.8718]]}, "definitions": "The barrier for holes is the channel's valence edge less the insulator's, and that for electrons is the insulator's conduction edge less the channel's. By our own rule, the glass's valence edge passes over one filled level for every 20 anions, which in oxides usually puts it 0.2 to 0.7 eV under the highest, and with nitrogen can put it further. Its conduction edge passes over up to as many empty levels that are spread over fewer than ten atoms.", "run_times": ["r²SCAN and HSE06 on the channel's crystal (4 atoms): 11 s on 16 vCPUs (Intel Xeon).", "melt, quench and vibrations of the glass with PET-MAD, 6 runs (120 atoms): 3,242 to 4,259 s each on 4 vCPUs (AMD EPYC).", "r²SCAN relaxation of the glass in the DFT code, 6 runs (120 atoms): 161 to 710 s each on 16 vCPUs (Intel Xeon).", "levels of the glass in the DFT code, once with HSE06 and twice with dielectric-dependent PBE0, 6 runs (120 atoms): 285 to 844 s each on 16 vCPUs (AMD EPYC, Intel Xeon).", "melt and quench of the insulator on the channel with PET-MAD, 10 runs (307 atoms): 911 to 2,134 s each on 16 vCPUs (AMD EPYC, Intel Xeon).", "r²SCAN relaxation of the stack in the DFT code, 10 runs (397 atoms): 292 to 1,177 s each on 16 vCPUs (AMD EPYC, Intel Xeon)."]}